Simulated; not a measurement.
{"step": "CF2C(O)CC(CF3)O* → CF2C(O)CC(CF2)O* + F*", "face": "η₂-CuAl(001)", "about": "Part of a network of reactions for the thermal atomic layer deposition of CuAl on itself. The slab was cut from the crystal at rev-vdW-DF2's lattice (a = 12.064, b = 4.085, c = 6.914 Å), and is 11.3 Å thick, with its lowest 70% of atoms held and Al and Cu outermost. That cell is monoclinic, with β = 124.9°. In rev-vdW-DF2 it had the lowest surface energy of 43 endings of 6 low-index faces that aren't polar, each in its smallest cell, at chemical potentials midway between those of the film's equilibria with its two neighbouring solids. In rev-vdW-DF2's tests of this slab with Cl, CO and an adatom, a finer k-mesh than the energies' moved an energy of adsorption by up to 0.02 eV (1.6%), a wider cell (where the site was the same) by 0.01 eV (1.1%), and more held layers by 0.05 eV (3.6%), where the percentages are of those energies' mean size. The film is taken to be this form of the crystal, though it may grow in another, or be amorphous.", "method": "Plane-wave PAW DFT in our DFT code. rev-vdW-DF2 made the structures and vibrations, from starts that learned potentials proposed, and r²SCAN+rVV10, optB88-vdW and RPBE are single points on those structures. optB88-vdW is close kin to rev-vdW-DF2, so their agreement shows little, and RPBE has no dispersion, so it binds large fragments too weakly. A star marks what is adsorbed. Each fragment is alone in its cell on a clean face, where a film that grows is crowded and rough. Energies are electronic, with no zero-point energy unless they say so. The slab is Al72Cu66, with its lowest 96 atoms held, in a cell of 1.48 nm² by 30 Å, with a dipole correction. Its k-mesh is 2×2 shifted for structures and 3×3 shifted for energies, which are extrapolated from a Gaussian smearing of 0.2 eV. Each energy had a search for lower electronic states. rev-vdW-DF2's also tested for a magnet, and the other methods have spin only where it found one. Wavenumbers are with the slab held still, so by the reduced mass the stretch of a bond to one of its atoms is too low, by up to about half where that atom is much the lighter. Reactants and products are each at their lowest found, and apart, from runs that aren't among those timed here. Atoms count as bonded within 1.22 times the sum of their covalent radii plus 0.1 Å, and hollows of different stacking aren't told apart.", "search": "The learned potential PET-MAD began 18 scans and 40 guesses with the bonds half made, and refined the lowest, which it also tried at 24 other places. Another learned potential climbed from 32 copies of the lowest tops. DFT tried 3 of the lowest paths, and a lower one may exist. Moves between sites and conformers are taken to be faster than the step. One calculator jumped between all these structures, which is the likely cause of any warning on its trajectory's energy.", "known_errors": ["Against 15 barriers of small molecules on Ru, Rh, Ir and NiAl, derived from measurements (three are those of functionals that match molecular beams, one of them RPBE), the mean absolute error was 0.41 eV (46% of the mean size) in rev-vdW-DF2, 0.50 (55%) in r²SCAN+rVV10, 0.35 (39%) in optB88-vdW and 0.16 (18%) in RPBE. On average rev-vdW-DF2 put the 7 from the gas 0.56 eV (77%) too low, the 5 splittings on the surface 0.29 eV (31%) too low and the 3 recombinations 0.28 eV (22%) too high. In rev-vdW-DF2, 29 differences between them of over 0.2 eV (0.87 on average) were 58% off, and 86% had the right sign. So rev-vdW-DF2 missed our pass mark (0.2 eV and 25%, with differences under 50% off and 85% right in sign). RPBE met it. Trends between faces are barely tested. No measured case had a halogen, a precursor or a large ligand, or was on Mo or a silicide.", "A random 162 steps were searched again on PET-MAD alone, about three times as hard and from another seed. In rev-vdW-DF2 its top was over 0.1 eV lower (about 14% of a typical barrier) in 24, and that much higher in 11. Only 10 of the lower ones were converged saddles that lead to the products, and those were at most 0.5 eV lower.", "As a test of the program alone, VASP made r²SCAN+rVV10 single points on the same structures for 1099 steps of smaller fragments without spin. Its barriers differed from our DFT code's by a mean 0.004 eV (0.6% of their mean size), and by at most 0.03."], "outcome": "The top is a saddle that was converged on DFT's forces, with a negative curvature along its mode. DFT relaxations from its two sides gave the structures before and after it. Those could stop at 0.05 eV/Å, so either may be a shelf and no true minimum.", "top_above_the_reactants_eV": {"rev-vdW-DF2": 0.43, "r²SCAN+rVV10": 0.44, "optB88-vdW": 0.4, "RPBE": 0.68, "range": "0.28 eV, 57% of their mean size (0.04 eV without RPBE)"}, "reaction_energy_eV": {"rev-vdW-DF2": -1.25, "r²SCAN+rVV10": -1.12, "optB88-vdW": -1.39, "RPBE": -1.22, "range": "0.27 eV, 22% of their mean size (0.27 eV without RPBE)", "signs": "agree"}, "rates": {"about": "By transition-state theory, at kT/h over the highest in free energy of the top and the two sides, with no tunnelling, diffusion or count of equivalent paths. Where two fragments meet, a constant is per site, and is to be multiplied by both coverages. The adsorbate's atoms vibrate harmonically on a rigid slab, with imaginary modes and those under 50 cm⁻¹ raised to that, which understates the entropy of what is loosely bound.", "°C": [200, 300, 400], "forward": {"rev-vdW-DF2_zero_point_change_to_the_top_eV": -0.07, "rev-vdW-DF2_prefactor_over_the_top_at_300_°C_per_s": "2.6e+12", "log10_rate_constant_per_s": {"rev-vdW-DF2": [8.5, 9.3, 9.8], "r²SCAN+rVV10": [8.4, 9.1, 9.7], "optB88-vdW": [8.9, 9.5, 10.0], "RPBE": [5.9, 7.1, 7.9], "range": [3.0, 2.4, 2.1], "range_without_RPBE": [0.5, 0.4, 0.3]}}, "backward": {"rev-vdW-DF2_zero_point_change_to_the_top_eV": -0.02, "rev-vdW-DF2_prefactor_over_the_top_at_300_°C_per_s": "8.4e+11", "log10_rate_constant_per_s": {"rev-vdW-DF2": [-5.8, -2.7, -0.5], "r²SCAN+rVV10": [-4.5, -1.7, 0.4], "optB88-vdW": [-7.0, -3.7, -1.4], "RPBE": [-8.2, -4.6, -2.2], "range": [3.7, 2.9, 2.6], "range_without_RPBE": [2.5, 2.0, 1.8]}}}, "in_rev-vdW-DF2": {"apart": {"CF2C(O)CC(CF3)O*": "O to 1 Al (×2); C to 1 Al and 1 Cu; C to 1 Al", "F*": "F to 1 Al", "CF2C(O)CC(CF2)O*": "O to 1 Al (×2); C to 1 Al and 1 Cu; C to 1 Al"}, "along_the_path": {"before": {"eV_against_the_top_on_the_structures_mesh": -0.34, "parting_C6–F9_Å": 1.36, "bonded": "O to 1 Al (×2); C to 1 Al and 1 Cu; C to 1 Al"}, "top": {"eV_against_the_top_on_the_structures_mesh": 0.0, "parting_C6–F9_Å": 1.61, "bonded": "O to 1 Al (×2); C to 1 Al and 1 Cu; F to 1 Al; C to 1 Al"}, "after": {"eV_against_the_top_on_the_structures_mesh": -1.25, "parting_C6–F9_Å": 3.75, "bonded": "O to 1 Al (×2); C to 1 Al and 1 Cu; F to 1 Al; C to 1 Al"}}, "at_the_top": {"bonds_to_the_slab_Å": {"O1–Al(s)": [1.83], "C3–Al(s)": [2.06], "C3–Cu(s)": [2.26], "O5–Al(s)": [1.83], "F9–Al(s)": [2.04], "C10–Al(s)": [2.21]}, "own_bonds_Å": {"O1–C2": 1.31, "C2–C3": 1.45, "C3–C4": 1.42, "C4–O5": 1.34, "C4–C6": 1.51, "C6–F7": 1.31, "C6–F8": 1.32, "C6–F9": 1.61, "C2–C10": 1.47, "C10–F11": 1.38, "C10–F12": 1.37}, "bader_charge_e": -2.82, "bader_charges_e": {"O1": -1.3, "C2": 0.71, "C3": -0.61, "C4": 0.63, "O5": -1.3, "C6": 1.58, "F7": -0.62, "F8": -0.61, "F9": -0.69, "C10": 0.68, "F11": -0.65, "F12": -0.63}, "work_function_eV": {"clean": 4.1, "with_it": 4.56}, "d_band_centre_of_the_bonded_atoms_when_clean_eV": -3.42, "largest_move_of_a_slab_atom_Å": 0.42, "wavenumbers_cm-1": "340i 64 70 86 100 134 141 164 173 184 215 253 274 284 354 369 422 449 463 470 507 566 598 626 653 684 792 840 1013 1045 1126 1204 1240 1259 1299 1353", "structure_Å": "O1 0.00 0.00 1.75; C2 0.32 -1.25 1.95; C3 1.62 -1.81 1.62; C4 2.87 -1.29 2.03; O5 4.06 -1.84 1.81; C6 3.02 -0.09 2.94; F7 1.96 0.35 3.57; F8 4.05 -0.15 3.76; F9 3.44 1.18 2.06; C10 -0.83 -2.13 2.16; F11 -0.52 -3.38 2.65; F12 -1.79 -1.59 2.98; Al(s) 0.33 0.70 0.09; Cu(s) 2.34 -0.78 -0.26; Al(s) 1.66 -3.23 0.13; Al(s) 4.43 -2.29 0.07; Al(s) 3.11 1.53 0.07; Al(s) -1.77 -2.29 0.17"}}, "notes": ["Whatever has over nine atoms other than H is in a wider cell than the rest. Each energy is taken against its own cell's clean slab."], "run_times": ["a search for a fragment's poses with the learned potential PET-MAD (150 atoms): 1,633 s on 16 vCPUs (AMD EPYC).", "a search for a step's saddles with the learned potential PET-MAD (150 atoms): 2,682 s on 16 vCPUs (AMD EPYC).", "rev-vdW-DF2 search for a saddle and its ends in our DFT code, with the learned potential PET-MAD choosing the steps, 2 runs (150 atoms): 1,843 to 3,260 s each on 16 vCPUs (AMD EPYC, Intel Xeon).", "rev-vdW-DF2 relaxation of a slab in our DFT code (138 atoms): 83 s on 16 vCPUs (AMD EPYC).", "rev-vdW-DF2 single point on a slab in our DFT code, with a search for lower electronic states, 3 runs (138 to 150 atoms): 58 to 1,123 s each on 16 vCPUs (AMD EPYC, Intel Xeon).", "r²SCAN+rVV10 single point on a slab in our DFT code, with a search for lower electronic states, 2 runs (138 to 150 atoms): 311 to 537 s each on 16 vCPUs (AMD EPYC, Intel Xeon).", "optB88-vdW single point on a slab in our DFT code, with a search for lower electronic states, 2 runs (138 to 150 atoms): 116 to 238 s each on 16 vCPUs (AMD EPYC, Intel Xeon).", "RPBE single point on a slab in our DFT code, with a search for lower electronic states, 2 runs (138 to 150 atoms): 166 to 189 s each on 16 vCPUs (Intel Xeon).", "searches for saddles and their ends with a learned potential, and not DFT (150 atoms): 21 s on one shared H100.", "rev-vdW-DF2 force constants of an adsorbate by finite differences in our DFT code, 2 runs (150 atoms): 1,650 to 2,186 s each on 16 vCPUs (AMD EPYC, Intel Xeon)."]}